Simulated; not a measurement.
{"formula": "Mn2FeWO6", "space_group": "P1", "property": "spontaneous polarisation and its reversal", "method": {"name": "r²SCAN+U (U = 1.7 eV on Mn, 2.5 eV on Fe and 3 eV on W), with a search for a non-polar structure from which the Berry phase could be followed, at 0 K", "program": "The DFT code, with our own scripts for that search", "known_error": "The error of these figures isn't known, since our tests against measurement counted no such run."}, "notes": ["Of six far references that were found, DFT was given only the two that a learned potential, PET-OMat, chose after relaxing each itself. No value here is the potential's.", "The search can miss a real ferroelectric, as in our tests it did NaNO₂, which reverses by turning its groups.", "The values leave out spin–orbit coupling.", "The remaining notes are on the crystal's structure and ground state.", "In our tests on oxides, the gap in r²SCAN with a U missed measured ones by 0.5 eV on average, and was about as often too wide as too narrow.", "With spin–orbit coupling a gap in r²SCAN+U is usually too narrow, so it needn't be nearer the real one than the gap without.", "r²SCAN+U can choose the wrong magnetic order, or give one to a crystal that really has none.", "With a U, an order of the d orbitals can distort a crystal far more than it really does."], "caution": "Some of these results are doubtful; see the notes after them.", "structure": {"cell": {"a": 5.286, "b": 5.292, "c": 5.53, "alpha": 117.43, "beta": 91.47, "gamma": 119.3}, "sites": [["Mn", "1a", 0, 0, 0], ["Mn", "1a", 0.4925, 0.9879, 0.4834], ["Fe", "1a", 0.7721, 0.546, 0.3276], ["W", "1a", 0.2813, 0.5623, 0.8448], ["O", "1a", 0.0815, 0.7247, 0.1225], ["O", "1a", 0.1635, 0.7041, 0.6335], ["O", "1a", 0.399, 0.4705, 0.1296], ["O", "1a", 0.5326, 0.4598, 0.6458], ["O", "1a", 0.6447, 0.0334, 0.1155], ["O", "1a", 0.9291, 0.1088, 0.6478]], "relaxed_in": "r²SCAN+U (U = 1.7 eV on Mn, 2.5 eV on Fe and 3 eV on W)", "starting_structure": "a calculated one from the Materials Project"}, "values": {"spontaneous_polarisation_μC_per_cm2": null, "switching_barrier_upper_bound_meV_per_atom": null, "polar_well_depth_upper_bound_meV_per_atom": null, "ideal_switching_field_upper_bound_MV_per_cm": null}, "ground_state": {"method": "r²SCAN+U", "program": "dft", "energy_above_hull_meV_per_atom": 33, "magnetic_order": "antiferromagnetic"}, "notes_on_the_results": {"notes": ["This run failed a check, so its figures are only in these notes, as calculated, and aren't given as values. The non-polar structure that was found is so distant that, without a firm path to it, it says little of the polar well.", "No polarisation or barrier is given. The reference is a non-polar structure halfway to the reversed crystal, but a point on the way to it couldn't be calculated. Each atom is taken straight to a nearby place of its kind in the reversed copy, so routes on which a group turns far, and most on which layers slide, aren't tried.", "Relaxed with its symmetry held, the reference has space group C2/m, and came out 147 meV per atom above the crystal.", "With its own axes and origin, it has a = 6.139 Å, b = 9.178 Å, c = 5.329 Å and beta = 120.01°, with Mn at 4g (0, 0.3201, 0), Fe at 2a (0, 0, 0), W at 2d (0, 0.5, 0.5), O at 4i (0.3237, 0, 0.7037) and O at 8j (0.2253, 0.3531, 0.777).", "Another reference, in space group C2/m, lies 151 meV per atom above the crystal. It gives no polarisation, since a point on the way to it couldn't be calculated.", "The calculations for the lowest reference didn't settle, so no depth is given for the polar well.", "The search found only far references, which take a large shear, or a shift of over 1.2 Å for some atom or 0.56 Å as a root mean square. A real crystal may well not switch by so long a route.", "With a U this crystal's electrons have several states, which weren't searched again in the reference. That could therefore lie lower, so its energy, the well's depth and the field aren't given as values. Where a reference slides back into the crystal, it is relaxed again from a symmetric filling of the orbitals, which can leave it tens of meV per atom too high.", "The remaining notes are on the crystal's structure and ground state.", "The crystal's relaxation began in space group R3 with 10 atoms in the primitive cell, and didn't keep that symmetry.", "The lowest calculated mixture of competing phases rests on the fitted energy of Fe, with which that metal's compounds are usually off by 0.1 eV for each of its atoms, and seldom by over 0.3. Alloys and other metal-rich compounds of Fe are left out in r²SCAN+U, and one of them might lower the mixture."]}, "run_times": {"this_property": ["The learned potential PET-OMat, screening of polarisation-switching paths (20 atoms, 6 paths): 57 s on 4 vCPUs (AMD EPYC).", "r²SCAN+U relaxation, 4 runs (20 atoms, spin-polarised): from 16 s (40 k-points, 2 steps) to 2.1 min (60 k-points, 20 steps) on 16 vCPUs (AMD EPYC), summing to 4.6 min.", "r²SCAN+U single point, 2 runs (20 atoms, 168 k-points, spin-polarised): 27 to 78 s each on 16 vCPUs (AMD EPYC).", "r²SCAN+U single point with band energies, 5 runs (20 atoms, 168 k-points, spin-polarised): from 32 s (bands at 51 k-points) to 2.0 min (bands at 156 k-points) on 16 vCPUs (AMD EPYC), summing to 5.9 min.", "r²SCAN+U single point with Berry-phase polarisation, with its SCF unconverged, 5 runs (20 atoms, 75 k-points, spin-polarised): 2.6 to 7.8 min each on 16 vCPUs (AMD EPYC), summing to 23 min.", "r²SCAN+U single point with Berry-phase polarisation (20 atoms, 75 k-points, spin-polarised): 4.2 min on 16 vCPUs (AMD EPYC).", "Together these used 10 vCPU-hours."]}}